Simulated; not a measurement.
{"series": "The ions of MCl5(AsH3), in the gas", "what_changes": "the central atom, M", "about": "These values are gathered from the members' own records, and the series may have further members that aren't given here. A pair of members is compared in the methods that have both. The methods disagree on it if two put it in opposite orders, each by more than any stated margin, and it's otherwise too close to tell if one is within that margin. Signs are counted likewise. A percentage is null where the mean size is within the margin. Agreement between methods doesn't show that they're right.", "quantities": [{"quantity": "the vertical ionisation energy, in eV", "methods_and_checks": ["Single points in PySCF, in a triple-zeta basis with diffuse functions (quadruple zeta for CCSD(T)), on ωB97X-D3(BJ) structures, with a shared spin–orbit shift and, unless the value is vertical, zero-point energy. A member may never have been made. The check that follows covers only the members that are marked as within it. On 24 measured vertical ionisation energies of transition metals' compounds (d⁰ and d¹⁰ halides and oxides, metallocenes and two carbonyls), ωB97M-V is off by a mean of 0.22 eV (2.3%), which passes the limit of 5% that was set beforehand, as do its trends."], "members": [{"member": "NbCl5(AsH3)", "ωB97M-V": 10.31, "PBE0-D3(BJ)": 10.04, "r²SCAN-D4": 9.87, "B2GP-PLYP-D3(BJ)": 10.19, "CCSD(T)": 10.32}, {"member": "TaCl5(AsH3)", "ωB97M-V": 10.42, "PBE0-D3(BJ)": 10.13, "r²SCAN-D4": 9.86, "B2GP-PLYP-D3(BJ)": 10.31, "CCSD(T)": 10.45}, {"member": "MoCl5(AsH3)", "note": "ωB97M-V lies 0.34 eV outside the other functionals' range for this value, so the main value is unsure. In smaller compounds of transition metals where it did so, CCSD(T) usually lay towards the others.", "ωB97M-V": 9.08, "PBE0-D3(BJ)": 8.74, "r²SCAN-D4": 8.38, "B2GP-PLYP-D3(BJ)": 8.36}, {"member": "WCl5(AsH3)", "note": "ωB97M-V lies 0.33 eV outside the other functionals' range for this value, so the main value is unsure. In smaller compounds of transition metals where it did so, CCSD(T) usually lay towards the others.", "ωB97M-V": 8.56, "PBE0-D3(BJ)": 8.23, "r²SCAN-D4": 7.96, "B2GP-PLYP-D3(BJ)": 8.03}], "agreement": {"margin": 0.05, "all methods": {"on_each_member's_sign": {"agree": 4, "disagree": 0}, "on_each_pair's_order": {"agree": 5, "disagree": 0, "too_close_to_tell": 1}}, "PBE0-D3(BJ) against ωB97M-V": {"on_each_member's_sign": {"agree": 4, "disagree": 0}, "on_each_pair's_order": {"agree": 6, "disagree": 0}, "mean_difference": -0.308, "mean_absolute_difference_in_changes_between_members_as_percent_of_their_mean_size": 3.7}, "r²SCAN-D4 against ωB97M-V": {"on_each_member's_sign": {"agree": 4, "disagree": 0}, "on_each_pair's_order": {"agree": 5, "disagree": 0, "too_close_to_tell": 1}, "mean_difference": -0.575, "mean_absolute_difference_as_percent_of_the_mean_size": 6.0, "mean_absolute_difference_in_changes_between_members_as_percent_of_their_mean_size": 12.0}, "B2GP-PLYP-D3(BJ) against ωB97M-V": {"on_each_member's_sign": {"agree": 4, "disagree": 0}, "on_each_pair's_order": {"agree": 6, "disagree": 0}, "mean_difference": -0.37, "mean_absolute_difference_as_percent_of_the_mean_size": 3.9, "mean_absolute_difference_in_changes_between_members_as_percent_of_their_mean_size": 32.9}, "CCSD(T) against ωB97M-V": {"on_each_member's_sign": {"agree": 2, "disagree": 0}, "on_each_pair's_order": {"agree": 1, "disagree": 0}, "mean_difference": 0.02, "mean_absolute_difference_as_percent_of_the_mean_size": 0.2, "mean_absolute_difference_in_changes_between_members_as_percent_of_their_mean_size": 18.2}}}, {"quantity": "the adiabatic ionisation energy, in eV", "methods_and_checks": ["Single points in PySCF, in a triple-zeta basis with diffuse functions (quadruple zeta for CCSD(T)), on ωB97X-D3(BJ) structures, with a shared spin–orbit shift and, unless the value is vertical, zero-point energy. A member may never have been made. Each ion has the lowest form that any start reached. Other isomers weren't searched for, and may lie lower. The check that follows covers only the members that are marked as within it. On 23 measured adiabatic ionisation energies of transition metals' compounds (small oxides, carbonyls, Cp compounds and three monofluorides), ωB97M-V is off by a mean of 0.22 eV (2.9%), which passes the limit of 5% that was set beforehand, as do its trends."], "members": [{"member": "NbCl5(AsH3)", "note": "NbCl5(AsH3)⁺ has 1 stretched or broken Nb–As bond (4.26 Å). Without the long bond, its pieces are NbCl5 (Hirshfeld charge +0.44) and AsH3 (Hirshfeld charge +0.56). They share the spin, and are closest at Cl and As (2.61 Å). DFT tends to favour such a sharing of the charge falsely. So this value isn't comparable with an intact ion's.", "ωB97M-V": 9.17, "PBE0-D3(BJ)": 9.06, "r²SCAN-D4": 8.97, "B2GP-PLYP-D3(BJ)": 9.24, "CCSD(T)": 9.23}, {"member": "TaCl5(AsH3)", "note": "TaCl5(AsH3)⁺ has 1 stretched or broken Ta–As bond (4.28 Å). Without the long bond, its pieces are TaCl5 (Hirshfeld charge +0.43) and AsH3 (Hirshfeld charge +0.57). They share the spin, and are closest at Cl and As (2.64 Å). DFT tends to favour such a sharing of the charge falsely. So this value isn't comparable with an intact ion's.", "ωB97M-V": 9.27, "PBE0-D3(BJ)": 9.16, "r²SCAN-D4": 9.07, "B2GP-PLYP-D3(BJ)": 9.35, "CCSD(T)": 9.33}, {"member": "MoCl5(AsH3)", "note": "MoCl5(AsH3)⁺ has 1 stretched or broken Mo–Cl bond (4.02 Å), 1 stretched or broken Mo–As bond (4.32 Å) and 1 new Cl–As contact at a bonding distance (2.07 Å). Without the long bonds, its pieces are MoCl4 (Hirshfeld charge +0.15) and ClAsH3 (Hirshfeld charge +0.86). So this value isn't comparable with an intact ion's.", "ωB97M-V": 7.93, "PBE0-D3(BJ)": 8.08, "r²SCAN-D4": 8.28, "B2GP-PLYP-D3(BJ)": 8.41}, {"member": "WCl5(AsH3)", "note": "ωB97M-V lies 0.31 eV outside the other functionals' range for this value, so the main value is unsure. In smaller compounds of transition metals where it did so, CCSD(T) usually lay towards the others.", "ωB97M-V": 8.32, "PBE0-D3(BJ)": 8.02, "r²SCAN-D4": 7.83, "B2GP-PLYP-D3(BJ)": 7.87}], "agreement": {"margin": 0.05, "all methods": {"on_each_member's_sign": {"agree": 4, "disagree": 0}, "on_each_pair's_order": {"agree": 5, "disagree": 1}}, "PBE0-D3(BJ) against ωB97M-V": {"on_each_member's_sign": {"agree": 4, "disagree": 0}, "on_each_pair's_order": {"agree": 5, "disagree": 1}, "mean_difference": -0.0925, "mean_absolute_difference_as_percent_of_the_mean_size": 1.9, "mean_absolute_difference_in_changes_between_members_as_percent_of_their_mean_size": 27.7}, "r²SCAN-D4 against ωB97M-V": {"on_each_member's_sign": {"agree": 4, "disagree": 0}, "on_each_pair's_order": {"agree": 5, "disagree": 1}, "mean_difference": -0.135, "mean_absolute_difference_as_percent_of_the_mean_size": 3.6, "mean_absolute_difference_in_changes_between_members_as_percent_of_their_mean_size": 51.7}, "B2GP-PLYP-D3(BJ) against ωB97M-V": {"on_each_member's_sign": {"agree": 4, "disagree": 0}, "on_each_pair's_order": {"agree": 5, "disagree": 1}, "mean_difference": 0.045, "mean_absolute_difference_as_percent_of_the_mean_size": 3.1, "mean_absolute_difference_in_changes_between_members_as_percent_of_their_mean_size": 57.5}, "CCSD(T) against ωB97M-V": {"on_each_member's_sign": {"agree": 2, "disagree": 0}, "on_each_pair's_order": {"agree": 1, "disagree": 0}, "mean_difference": 0.06, "mean_absolute_difference_as_percent_of_the_mean_size": 0.7, "mean_absolute_difference_in_changes_between_members_as_percent_of_their_mean_size": 0.0}}}, {"quantity": "the adiabatic electron affinity, in eV"}, {"quantity": "the peak of the total cross section for ionisation by electrons, in Å²", "methods_and_checks": ["The binary-encounter-Bethe (BEB) model, on PySCF's Hartree–Fock orbitals with its threshold moved to DFT's ionisation energy, or on G₀W₀'s levels from ωB97X-D3(BJ). Both have core potentials beyond Ne. On 1 measured peak cross section of a transition metal's compound, BEB on Hartree–Fock's levels is off by 0.30 Å² (2.0%), but that is too few to judge."], "members": [{"member": "NbCl5(AsH3)", "BEB on Hartree–Fock's levels": 23.2, "BEB on G₀W₀'s levels": 27.4}, {"member": "TaCl5(AsH3)", "BEB on Hartree–Fock's levels": 23.2, "BEB on G₀W₀'s levels": 27.1}, {"member": "MoCl5(AsH3)", "BEB on Hartree–Fock's levels": 23.6, "BEB on G₀W₀'s levels": 28.1}, {"member": "WCl5(AsH3)", "BEB on Hartree–Fock's levels": 23.6, "BEB on G₀W₀'s levels": 28.1}], "agreement": {"BEB on G₀W₀'s levels against BEB on Hartree–Fock's levels": {"on_each_member's_sign": {"agree": 4, "disagree": 0}, "on_each_pair's_order": {"agree": 4, "disagree": 0, "too_close_to_tell": 2}, "mean_difference": 4.28, "mean_absolute_difference_as_percent_of_the_mean_size": 18.3, "mean_absolute_difference_in_changes_between_members_as_percent_of_their_mean_size": 131.2}}}, {"quantity": "the mean static electronic polarisability, in Å³", "methods_and_checks": ["ωB97M-V without its VV10 term, in PySCF, with all electrons in x2c-TZVPPall and diffuse functions. The polarisability is the electronic part alone, from the dipole in small static fields. The check that follows covers only the members that are marked as within it. On 16 measured polarisabilities (of hydrides, halides, three metallocenes and OsO4), ωB97M-V is off by a mean of 0.31 Å³ (3.6%), which passes the limit of 6% that was set beforehand, as do its trends."], "members": [{"member": "NbCl5(AsH3)", "ωB97M-V": 23.1}, {"member": "TaCl5(AsH3)", "ωB97M-V": 22.5}, {"member": "MoCl5(AsH3)", "ωB97M-V": 23.5}, {"member": "WCl5(AsH3)", "ωB97M-V": 23.0}]}]}